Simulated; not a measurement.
{"formula": "Ba4FeIr2O10", "space_group": "Cmc2_1", "property": "magnetic ground state among collinear orders", "method": {"name": "r²SCAN+U (U = 2.5 eV on Fe)", "program": "dft", "known_error": "On oxides and halides with a U in our tests, it told rightly whether a magnet has a net moment or is an antiferromagnet in 158 of 184, missed measured ordered moments by 0.3 μB on average, and gave an order to 10 of 11 that really have none. Its competing phases and elements may have used any of our builds. Put on one zero, their energies agreed within 0.13 meV per atom in nine of ten, but about one magnetic run in fifty ended in another state."}, "notes": ["The moments are spins alone, and a site's is that within a sphere whose radius is about 0.4 of its atom's shortest bond.", "A label such as Ir1 counts that element's sites, in the structure's order.", "The values with spin–orbit coupling rest on a further run, with no atom moved and the spins started along c. All the others leave it out."], "caution": "Some of these results are doubtful; see the notes after them.", "values": {"magnetic_order": "ferromagnetic", "kind_of_order_is_decided_in_this_method": false, "net_moment_μB_per_formula_unit": 6.0, "magnetisation_T": 0.28, "site_moments_μB": {"Fe": 3.73, "Ir1": 0.27, "Ir2": 0.14, "O1": 0.03, "O2": 0.09, "O4": 0.24, "O5": 0.12, "O6": 0.09, "O7": 0.16}, "spin_polarisation_at_fermi_level_percent": -90, "whole_band_gap_of_the_insulating_spin_eV": 0.58, "with_spin_orbit": {"sizes_of_spin_moments_μB": {"Fe": 3.73, "Ir": {"from": 0.03, "to": 0.27}, "O": {"from": 0.02, "to": 0.24}}, "net_spin_moment_μB_per_formula_unit": 5.71}, "without_it_on_the_same_k_points": {"sizes_of_spin_moments_μB": {"Fe": 3.73, "Ir": {"from": 0.15, "to": 0.27}, "O": {"from": 0.03, "to": 0.24}}, "net_spin_moment_μB_per_formula_unit": 6.0}, "list_of_orders": [{"order": "parallel spins", "energy_meV_per_magnetic_atom": 0}, {"order": "spins opposed in none of the Fe–Fe pairs at 5.79 Å, all at 7.19 Å and all at 7.28 Å", "energy_meV_per_magnetic_atom": 0.4}, {"order": "spins opposed in none of the Fe–Fe pairs at 5.79 Å, all at 7.19 Å and none at 7.28 Å", "energy_meV_per_magnetic_atom": 3.3}, {"order": "spins opposed in none of the Fe–Fe pairs at 5.79 Å, none at 7.19 Å and all at 7.28 Å", "energy_meV_per_magnetic_atom": 5.6}, {"order": "spins opposed in all of the Fe–Fe pairs at 5.79 Å, none at 7.19 Å and half at 7.28 Å", "energy_meV_per_magnetic_atom": 14.1}]}, "structure": {"cell": {"a": 5.795, "b": 13.365, "c": 13.094}, "sites": [["Ba", "4a", 0, 0.0067, 0], ["Ba", "4a", 0, 0.2133, 0.2405], ["Ba", "4a", 0, 0.2833, 0.522], ["Ba", "4a", 0, 0.4878, 0.7678], ["Fe", "4a", 0, 0.3892, 0.0393], ["Ir", "4a", 0, 0.1292, 0.7371], ["Ir", "4a", 0, 0.2465, 0.8853], ["O", "4a", 0, 0.0157, 0.2292], ["O", "4a", 0, 0.2091, 0.0309], ["O", "4a", 0, 0.2852, 0.734], ["O", "4a", 0, 0.4731, 0.5476], ["O", "8b", 0.2228, 0.3547, 0.9174], ["O", "8b", 0.2318, 0.1356, 0.8522], ["O", "8b", 0.243, 0.1342, 0.6341]], "relaxed_in": "r²SCAN+U (U = 2.5 eV on Fe)", "starting_structure": "a guess, made by putting other elements into another crystal's structure, and relaxing or resizing it with learned potentials"}, "ground_state": {"method": "r²SCAN+U", "program": "dft", "energy_above_hull_meV_per_atom": 0}, "notes_on_the_results": {"notes": ["By their coarse meshes of k-points, the list's energies can be several meV off.", "The polarisation is averaged over about 0.1 eV, and is negative since it favours the minority spin.", "The magnetic order is undecided, since the lowest states are too close to rank with confidence. One of them has opposed spins and no net moment, and the values are for another. The pairs that O bridges at over 140° are Fe–O–Ir at 3.89 Å (168°).", "This is the lowest state found from 15 collinear starts. The list's distances and energies, per Fe, are from rougher runs with fewer k-points, on the structure relaxed from parallel spins. With the full k-points, and relaxed only where that promised a gain, the best other state lies 0.8 meV per Fe higher. The list leaves out further states, from +20 up.", "The electrons with a U may settle in several states, and this is the lowest that a search found in this cell.", "It is a half-metal, with its gap in the majority spin. The polarisation's average reaches an edge of that gap, so the polarisation isn't a half-metal's 100% in the other spin, and the crystal may only be near one.", "The crystal comes out as a metal with its U, which suits insulators: a U favours moments, and an order of charges or orbitals that would open a gap can be missed.", "Spin–orbit coupling takes the ground state's density of states at the Fermi level from 0.23 to 0.37 per eV per atom."]}}